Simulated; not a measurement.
{"formula": "SbH", "space_group": "C2/m", "property": "relaxed structure and formation energy", "method": {"name": "r²SCAN+rVV10", "program": "dft", "known_error": "On layered crystals in our tests, it missed measured formation enthalpies by 0.08 eV per atom and volumes by 1.9% on average. Its competing phases and elements may have used any of our builds. Put on one zero, their energies agreed within 0.13 meV per atom in nine of ten, but about one magnetic run in fifty ended in another state."}, "notes": ["A learned potential took the relaxation's first steps, and DFT finished it. No distortion of lower symmetry was looked for, except any that an order of spins or orbitals brings, so the crystal may be unstable against one.", "The values with spin–orbit coupling rest on a further run, with no atom moved. All the others leave it out.", "The hull is built from a list of measured and predicted phases of these elements, in the same method. Most of those were relaxed by a learned potential and then loosely by DFT, which in a few left the potential's cell as it was.", "The formation energy leaves out zero-point energy, which matters with so much hydrogen.", "The formation energy is relative to rhombohedral Sb and H₂ molecules.", "Our list of phases has no other structure of this formula, so none was compared.", "The gap in r²SCAN+rVV10 is typically 20 to 30% too narrow, by our tests.", "With spin–orbit coupling a gap in r²SCAN+rVV10 is usually too narrow, so it needn't be nearer the real one than the gap without."], "values": {"formation_energy_eV_per_atom": 0.069, "energy_above_hull_meV_per_atom": 72, "cohesive_energy_eV_per_atom": 2.5, "band_gap_eV": 1.47, "gap_is_direct": false, "least_direct_gap_eV": 2.08, "density_g_per_cm3": 3.8, "volume_Å3_per_atom": 26.85, "magnetic_order": "none", "formation_energy_with_spin_orbit_eV_per_atom": 0.071, "band_gap_with_spin_orbit_eV": 1.2, "least_direct_gap_with_spin_orbit_eV": 1.75, "dimensions_of_bonding": 2, "is_polar": false, "nearest_neighbours_Å": {"H–H": 0.75, "Sb–Sb": 2.86}, "neighbours": {"Sb": "3 Sb at 2.86 Å [trigonal pyramid]", "H": "1 H at 0.75 Å"}, "lowest_mixture_of_other_formulas": [{"formula": "H2", "space_group": "I4/mmm", "share_of_atoms": 0.5, "formation_energy_eV_per_atom": -0.004, "structure_is_from": "the Materials Project"}, {"formula": "Sb", "share_of_atoms": 0.5}], "energy_above_that_mixture_meV_per_atom": 72}, "structure": {"cell": {"a": 7.058, "b": 4.076, "c": 7.769, "beta": 106.09}, "sites": [["Sb", "4i", 0.1999, 0, 0.1085], ["H", "4i", 0.0359, 0, 0.4726]], "relaxed_in": "r²SCAN+rVV10", "before_relaxation": {"source": "a calculated one from the Alexandria database", "space_group": "C2/m", "cell": {"a": 7.102, "b": 4.107, "c": 7.91, "beta": 104.13}, "sites": [["Sb", "4i", 0.1961, 0, 0.1074], ["H", "4i", 0.0284, 0, 0.4657]]}}, "notes_on_the_results": {"notes": ["The strongest bonds, judged by their lengths, form layers and separate H₂ groups, and the shortest contact between those is Sb–H at 3.34 Å.", "No moments survive from a start with parallel spins.", "The band gap is indirect, from Γ to a point near k = (0.6, 0, −0.67). The least direct gap lies at a point near k = (0.52, 0, 0.27). Here k is in the reciprocal axes of the conventional cell."]}, "run_times": {"relaxation_and_ground_state": ["The learned potential PET-MAD, first guess at the structure, which DFT may not use (4 atoms): 14 s on 4 vCPUs (AMD EPYC).", "r²SCAN+rVV10 single point, 2 runs (4 atoms): 4 s (64 k-points) and 10 s (100 k-points, spin-polarised) on 4 vCPUs (Intel Xeon).", "r²SCAN+rVV10 relaxation (4 atoms, 100 k-points, 11 steps): 15 s on 4 vCPUs (Intel Xeon).", "r²SCAN+rVV10 relaxation (4 atoms, 405 k-points, 5 steps): 8 s on 16 vCPUs (Intel Xeon).", "r²SCAN+rVV10 single point with band energies, 3 runs (4 atoms, 100 k-points): from 6 s (bands at 11 k-points) to 11 s (bands at 162 k-points) on 4 vCPUs (Intel Xeon), summing to 25 s.", "r²SCAN+rVV10+SOC single point with band energies (4 atoms, 64 k-points, bands at 14 k-points): 9 s on 4 vCPUs (Intel Xeon).", "r²SCAN+rVV10+SOC single point with band energies (4 atoms, 64 k-points, with a search for the band edges over many further k-points): 8 s on 16 vCPUs (Intel Xeon).", "Together these used 9.4 vCPU-minutes."]}}